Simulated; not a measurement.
{"formula": "Ca2NiCu", "space_group": "P2_1/m", "property": "optical response and colour of a metal", "method": {"name": "r²SCAN", "program": "dft", "known_error": "In our tests on 21 metals, its reflectance near 633 nm missed the measured one by 4 percentage points in the median, but by 19 to 28 in copper, TiN and AuAl₂, and in an earlier test by 38 in VN."}, "notes": ["The spectrum is that of independent particles, without local fields or spin–orbit coupling. The free electrons' damping isn't calculated, but taken as 0.1 eV. The transitions between bands are smeared by 0.1 eV, and their lifetimes, which would smooth peaks and dips, are left out.", "A reflectance is a flat surface's at normal incidence, and the colour is that of its mirror reflection in daylight. They and ε are means over polarisations. The film is free-standing and has that mean ε, and the sunlight is AM1.5G. The sphere is far smaller than the wavelength, and a value for a range is a mean over photon energy. The dip is the lowest clear local minimum from 390 to 750 nm, and its place is only rough.", "r²SCAN puts the filled d bands of Cu too high, so any transitions from them begin too low, in a true metal by some tenths of an eV.", "The lowest plasmon is taken as the first energy at which ε₁ rises through zero with an ε₂ under 2, or under 5 if that zero is sharp. The strongest peak of energy loss can lie far higher."], "values": {"unscreened_plasma_energy_of_free_electrons_eV": 3.77, "least_unscreened_plasma_energy_over_polarisations_eV": 2.61, "polarisation_of_plasmon_and_onset": "in the direction in which the crystal conducts best", "lowest_plasmon_eV": 7.34, "interband_onset_eV": null, "reflectance_percent": {"450 nm": 53, "550 nm": 56, "633 nm": 54, "650 nm": 55}, "permittivity_at_633_nm": {"ε1": -3.8, "ε2": 14}, "dip_in_reflectance": {"wavelength_nm": 420, "reflectance_percent": 51}, "interband_ε2": {"0.5 eV": 37, "0.75 eV": 39, "1 eV": 26, "1.25 eV": 18, "1.5 eV": 16, "2 eV": 14, "3 eV": 8.5, "5 eV": 2.9}, "plasmonic_quality_−ε1/ε2_at_633_nm": 0.27, "colour_CIELAB": {"L*": 79, "a*": -1, "b*": 2, "C*": 2}, "sunlight_absorbed_by_an_opaque_piece_percent": 41, "daylight_through_a_10_nm_film_percent": 33, "width_of_hyperbolic_range_eV": 0.0, "absorption_of_a_small_sphere_in_water_um2_per_um3": {"400 to 700 nm": 23, "700 to 1350 nm": 7.2}, "mean_interband_ε2_from_800_to_2500_nm": 27}, "structure": {"cell": {"a": 5.72, "b": 4.079, "c": 8.173, "beta": 109.43}, "sites": [["Ca", "2e", 0.2049, 0.25, 0.4244], ["Ca", "2e", 0.7185, 0.25, 0.934], ["Ni", "2e", 0.1714, 0.25, 0.7763], ["Cu", "2e", 0.6606, 0.25, 0.2796]], "relaxed_in": "r²SCAN", "starting_structure": "a calculated one from the Alexandria database"}, "ground_state": {"method": "r²SCAN", "program": "dft", "energy_above_hull_meV_per_atom": 27, "magnetic_order": "none"}, "notes_on_the_results": {"notes": ["The free electrons' plasma energy is 3.77 eV (4.8 along b, 3.5 at 42° from c and 2.6 at 23° from a). The plasmon is given for light polarised in the direction in which the crystal conducts best. With the transitions between bands, the lowest plasmon lies at 7.34 eV, where that polarisation's ε₁ rises through zero and ε₂, with the free electrons' part, is 1.3.", "For light polarised in the direction in which the crystal conducts best, the ε₂ of the transitions between bands is already over 1 at 0.3 eV, the lowest energy that is looked at, so no onset is given. A clear window, in which it stays under 1 just above the plasmon, is looked for only where the plasmon lies under 5 eV.", "At 633 nm, by axis, ε is −9.1 + 14i along b, −1.9 + 13i at 45° from c and −0.24 + 16i at 26° from a. Depending on the polarisation, the reflectance runs from 49 to 64%, a contrast of 15 points.", "Between 0.5 and 5 eV, a small sphere of it in water absorbs with its most prominent peak at 4.23 eV, where its cross-section for each volume is 130 μm² per μm³ and ε is −3.1 + 2.2i for the polarisation that absorbs most. The sphere's plasmon needs ε₁ near −3.5 and a small ε₂.", "From 7.08 eV to 8 eV, the highest that is looked at, ε₁ is negative for one polarisation and positive for another, and that is the widest of several such stretches. But to count as hyperbolic it has to be larger in size than ε₂ in both, and no such range is 0.05 eV wide. Within that stretch it comes nearest at 7.72 eV, where ε is −0.32 + 1.9i at 39° from c and 0.41 + 1.5i along b."]}, "run_times": {"this_property": ["r²SCAN single point with independent-particle optics (8 atoms, 324 k-points, 139 bands, k·p interpolation between the k-points): 2.8 min on 4 vCPUs (AMD EPYC)."]}}